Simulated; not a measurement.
{"formula": "Pt3GeBi2", "space_group": "Cmcm", "property": "optical response and colour of a metal", "method": {"name": "r²SCAN", "program": "dft", "known_error": "In our tests on 21 metals, its reflectance near 633 nm missed the measured one by 4 percentage points in the median, but by 19 to 28 in copper, TiN and AuAl₂, and in an earlier test by 38 in VN."}, "notes": ["The spectrum is that of independent particles, without local fields or spin–orbit coupling. The free electrons' damping isn't calculated, but taken as 0.1 eV. The transitions between bands are smeared by 0.1 eV, and their lifetimes, which would smooth peaks and dips, are left out.", "A reflectance is a flat surface's at normal incidence, and the colour is that of its mirror reflection in daylight. They and ε are means over polarisations. The film is free-standing and has that mean ε, and the sunlight is AM1.5G. The sphere is far smaller than the wavelength, and a value for a range is a mean over photon energy.", "The lowest plasmon is taken as the first energy at which ε₁ rises through zero with an ε₂ under 2, or under 5 if that zero is sharp. The strongest peak of energy loss can lie far higher. Over 8 eV ε₁ often grazes zero, so the plasmon can be many eV wide, and another zero could have counted. Its energy hasn't been tested against measurement."], "structure": {"cell": {"a": 12.086, "b": 7.397, "c": 5.584}, "sites": [["Pt", "4a", 0, 0, 0], ["Pt", "8e", 0.3733, 0, 0], ["Ge", "4c", 0, 0.3001, 0.25], ["Bi", "8g", 0.178, 0.8315, 0.25]], "relaxed_in": "r²SCAN", "starting_structure": "a calculated one from the Alexandria database"}, "values": {"unscreened_plasma_energy_of_free_electrons_eV": 4.31, "least_unscreened_plasma_energy_over_polarisations_eV": 4.22, "polarisation_of_plasmon_and_onset": "none, as they are those of the mean ε", "lowest_plasmon_eV": 14.85, "interband_onset_eV": null, "reflectance_percent": {"450 nm": 57, "550 nm": 63, "633 nm": 68, "650 nm": 69}, "permittivity_at_633_nm": {"ε1": -13, "ε2": 19}, "interband_ε2": {"0.5 eV": 117, "0.75 eV": 102, "1 eV": 67, "1.25 eV": 43, "1.5 eV": 31, "2 eV": 18, "3 eV": 11, "5 eV": 9.0}, "plasmonic_quality_−ε1/ε2_at_633_nm": 0.67, "colour_CIELAB": {"L*": 84, "a*": 0, "b*": 6, "C*": 6}, "sunlight_absorbed_by_an_opaque_piece_percent": 31, "daylight_through_a_10_nm_film_percent": 24, "width_of_hyperbolic_range_eV": 0.0, "absorption_of_a_small_sphere_in_water_um2_per_um3": {"400 to 700 nm": 17, "700 to 1350 nm": 3.1}, "mean_interband_ε2_from_800_to_2500_nm": 69}, "ground_state": {"method": "r²SCAN", "program": "dft", "energy_above_hull_meV_per_atom": 44, "magnetic_order": "none"}, "notes_on_the_results": {"notes": ["The free electrons' plasma energy is 4.31 eV (4.4 along a, 4.3 along b and 4.2 along c). With the transitions between bands, the lowest plasmon lies at 14.85 eV, where the mean ε₁ rises through zero and ε₂, with the free electrons' part, is 1.5.", "The mean ε₂ of the transitions between bands is already over 1 at 0.3 eV, the lowest energy that is looked at, so no onset is given. A clear window, in which it stays under 1 just above the plasmon, is looked for only where the plasmon lies under 5 eV.", "At 633 nm, depending on the polarisation, it reflects 68% along a, 73% along b and 63% along c, a contrast of 10 points.", "The absorption of a small sphere of it in water has no strong, clear peak between 0.5 and 5 eV, but rises to 60 μm² per μm³ by 5 eV. The sphere's plasmon needs ε₁ near −3.5 and a small ε₂.", "From 3.26 eV to 4.23 eV, ε₁ is negative for one polarisation and positive for another. But to count as hyperbolic it has to be larger in size than ε₂ in both, and no such range is 0.05 eV wide. Within that stretch it comes nearest at 3.68 eV, where ε is −3.7 + 10i along a, −3.5 + 11i along b and 1.2 + 11i along c."]}, "run_times": {"this_property": ["r²SCAN single point with independent-particle optics (12 atoms, 252 k-points, 63-point k-mesh for the optics, 202 bands, k·p interpolation between the k-points): 2.6 min on 4 vCPUs (AMD EPYC)."]}}